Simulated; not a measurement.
{"formula": "Rh2GeP", "space_group": "P2_1/c", "property": "orbital make-up of the electronic states", "method": {"name": "r²SCAN, with Löwdin's projections of the states", "program": "our DFT code", "known_error": "In our tests on 61 crystals, our DFT code and VASP agreed within 0.05 eV on a centre and 1 point on a share nine times in ten, but another choice of orbitals often changes a share by 10 to 60% of itself, and typically moves a centre by 0.1 eV, or by 0.3 for an early metal's d and 0.7 for a metal's p."}, "notes": ["Our DFT code projects the states on free atoms' orbitals, made orthogonal by Löwdin's method, and our own script averages over energy, so counts and shares are approximate.", "A shell's centre is the mean energy of the middle 80% of its filled states, over all its element's atoms, and its marks are the means around their 10% and 90% points. Its count includes its share of the bonds, so a formally empty shell has one too.", "Energies are from the Fermi level, and states are counted down to −12 eV, or −17 for Ge 4s, Ge 4p and P 3p. A shell may have gaps between its marks, so its centre is a mean and needn't be a level. Weight in a distant band can pull a mark far out, and the centre too.", "Densities of states are of both spins, and are converged to about 5%, except beside narrow peaks and in dips. Those at the Fermi level are averaged over about 0.1 eV, so beside a steep edge they take in its tail.", "The rest of the states lies in shells that aren't named, such as most elements' outer s, or in no orbital, as between the atoms. Most metals' empty p shells aren't projected on, so their neighbours' counts and shares take in part of that weight."], "structure": {"cell": {"a": 6.994, "b": 6.052, "c": 5.456, "beta": 89.95}, "sites": [["Rh", "4e", 0.1062, 0.2055, 0.5025], ["Rh", "4e", 0.3506, 0.6996, 0.9982], ["Ge", "4e", 0.3811, 0.0921, 0.1925], ["P", "4e", 0.1277, 0.5688, 0.3109]], "relaxed_in": "r²SCAN", "starting_structure": "a calculated one from the Alexandria database"}, "values": {"filled_shells": {"Rh 4d": {"electrons_per_atom": 8.2, "centre_eV": -3.45, "lower_mark_eV": -6.1, "upper_mark_eV": -1.4}, "Ge 4s": {"electrons_per_atom": 1.4, "centre_eV": -9.35, "lower_mark_eV": -11.1, "upper_mark_eV": -4.2}, "Ge 4p": {"electrons_per_atom": 2.6, "centre_eV": -4.14, "lower_mark_eV": -8.0, "upper_mark_eV": -1.3}, "P 3p": {"electrons_per_atom": 3.3, "centre_eV": -5.26, "lower_mark_eV": -7.5, "upper_mark_eV": -1.7}}, "states_at_the_fermi_level_per_eV_per_atom": 0.15, "mean_states_per_eV_per_atom_in_ranges_from_the_fermi_level": {"−1.5 to 0 eV": 0.44, "−0.3 to 0 eV": 0.16, "0 to 0.3 eV": 0.18, "0 to 1.5 eV": 0.37}, "shares_at_the_fermi_level_percent": {"Rh 4d": 53, "P 3p": 20, "Ge 4p": 15, "Ge 4s": 4, "the rest": 8}, "states_at_the_fermi_level_per_eV_per_atom_of_its_element": {"Rh 4d": 0.16, "Ge 4s": 0.021, "Ge 4p": 0.09, "P 3p": 0.12}}, "ground_state": {"method": "r²SCAN", "program": "our DFT code", "energy_above_hull_meV_per_atom": 0, "magnetic_order": "none"}, "notes_on_the_results": {"notes": ["Within 1.5 eV of the Fermi level the density of states, per eV and atom and averaged over about 0.1 eV, is highest (0.90) at −1.45 eV. Within 1.5 eV of the Fermi level it is lowest (0.14) at +0.05 eV."]}, "run_times": {"this_property": ["Our DFT code, r²SCAN single point with density of states (16 atoms, 210 k-points, 1,320-point k-mesh for the density of states): 65 s on 16 vCPUs (AMD EPYC)."]}}